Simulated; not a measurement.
{"formula": "Ta2AlC", "space_group": "P6_3/mmc", "property": "a first look at the mean thermal expansion and, from orthorhombic up, each axis's", "method": {"name": "quasi-harmonic phonons in a learned potential, starting from the crystal as relaxed in r²SCAN", "program": "the learned potential PET-OMat", "settings": {"potential": "PET-OMat"}, "run_in": "PET-OMat", "by_quantity": ["bulk modulus: PET-OMat, Reuss's bound at 300 K, on a structure that the potential relaxed and DFT didn't", "Grüneisen parameter: PET-OMat, quasi-harmonic to first order, on a structure that the potential relaxed and DFT didn't, at 300 K", "heat capacity: PET-OMat, quasi-harmonic to first order, at constant pressure, on a structure that the potential relaxed and DFT didn't, at 300 K", "linear thermal expansion: PET-OMat, quasi-harmonic to first order, on a structure that the potential relaxed and DFT didn't, at 300 K; a mean over directions", "mean linear thermal expansion: PET-OMat, quasi-harmonic to first order, on a structure that the potential relaxed and DFT didn't; a mean over directions"], "in_general": "The potential, not DFT, relaxes the crystal, whose phonons are calculated with it pulled and pushed. Grüneisen's relation gives the expansion, at the volume of 0 K. A potential's phonons can change erratically with strain. Which axis expands most is often wrong. The potential gives the forces and stresses. Our own scripts relax the crystal and take its compliance and force constants by finite differences, phonopy interpolates those, and the scripts sum over the modes.", "caveats": ["This first-order formula was chosen here over the full quasi-harmonic one because it matched measured expansions better, and this crystal may have been among those compared."]}, "values": {"mean_linear_thermal_expansion_at_300_K_by_a_learned_potential_in_10⁻⁶/K": 6.1, "mean_linear_thermal_expansion_from_300_to_1000_K_by_a_learned_potential_in_10⁻⁶/K": 6.8, "mean_Grüneisen_parameter_at_300_K_by_a_learned_potential": 1.45, "thermal_pressure_coefficient_at_300_K_by_a_learned_potential_in_MPa/K": 3.37, "Reuss_bulk_modulus_at_300_K_by_a_learned_potential_in_GPa": "183.6 (and 186.9 at 0 K without vibrations)", "heat_capacity_at_constant_pressure_at_300_K_by_a_learned_potential_in_J/(K·mol_of_atoms)": 20.6, "thermal_expansion_along_a_at_300_K_by_a_learned_potential_in_10⁻⁶/K": 8.8, "thermal_expansion_along_b_at_300_K_by_a_learned_potential_in_10⁻⁶/K": 8.8, "thermal_expansion_along_c_at_300_K_by_a_learned_potential_in_10⁻⁶/K": 0.6}, "structure": {"cell": {"a": 3.075, "c": 13.932}, "sites": [["Ta", "4f", "1/3", "2/3", 0.5904], ["Al", "2c", "1/3", "2/3", 0.25], ["C", "2a", 0, 0, 0]], "relaxed_in": "r²SCAN", "starting_structure": "a calculated one from the Materials Project"}, "notes_on_the_results": {"notes": ["Thermal expansion, quasi-harmonic to first order, in the learned potential PET-OMat, which learned PBE. The potential itself relaxed the crystal, to 14.54 Å³ per atom, and every value here is for that structure, which DFT didn't relax. The phonons are on a dense mesh, with the crystal pulled and pushed a little. The axes are those of its cell in P6_3/mmc, with a = 3.11 and c = 13.88 Å. The values along them are very unsure: the length of our pulls alone can part two equivalent directions by 10 × 10⁻⁶/K, as it did when hcp Zr was treated as orthorhombic. It leaves out electrons, spins, defects, melting and other changes of phase, and any anharmonicity beyond the modes' shift with strain.", "At 300 K the mean linear coefficient is 6.1 × 10⁻⁶/K: 8.8 across c and 0.6 along c. The mean coefficient is 3.3 at 100 K, 5.2 at 200 K, 6.5 at 400 K, 6.7 at 500 K, 7.0 at 700 K, 7.1 at 1000 K and 7.2 at 1300 K, and averages 6.8 from 300 to 1000 K. The modes and the stiffness are kept as at 0 K, so a real crystal's coefficient usually rises further when hot.", "At 300 K the coefficient is the mean Grüneisen parameter, 1.45, times the heat capacity, 2.32 J/(K cm³), over three times the bulk modulus, 185.0 GPa by Reuss's bound, all at the volume that zero-point motion gives at 0 K. The first two multiply to the thermal pressure coefficient, by which the pressure rises at fixed volume: 3.37 MPa/K.", "The lowest third of the modes, at 123 cm⁻¹ on average and with 94% of their kinetic energy on Ta, have a Grüneisen parameter of 1.29, and add 2.1 × 10⁻⁶/K to the mean coefficient. For the middle third (198 cm⁻¹, 54% on Ta) those are 1.53 and 2.4, and for the highest (568 cm⁻¹, 73% on C) 1.60 and 1.5.", "If the cell were held, the thermal pressure would grow by 3.76 across c and 2.56 along c, in MPa/K. The compliances that turn that into strain, at the volume of 0 K, are S₁₁ + S₁₂ = 3.45, S₁₃ = −1.63 and S₃₃ = 5.04 per TPa.", "Zero-point motion changes the static crystal's volume by +0.44%, and warming to 300 K by a further +0.34%. That takes the bulk modulus from the static crystal's 186.9 GPa to 183.6. The heat capacity at 300 K is 20.4 J/(K·mol of atoms) at constant volume, and 20.6 at constant pressure."], "on_the_method": {"caveats": ["The phonons are on a dense mesh, with the crystal pulled and pushed a little. The axes are those of its cell in P6_3/mmc, with a = 3.11 and c = 13.88 Å. The values along them are very unsure: the length of our pulls alone can part two equivalent directions by 10 × 10⁻⁶/K, as it did when hcp Zr was treated as orthorhombic. It leaves out electrons, spins, defects, melting and other changes of phase, and any anharmonicity beyond the modes' shift with strain."]}}, "run_times": {"this_calculation": ["The learned potential PET-OMat, relaxation (8 atoms): 8 s on 4 vCPUs (Intel Xeon).", "The learned potential PET-OMat, relaxation, and quasi-harmonic phonons in supercells (8-atom unit cell): 86 s on 4 vCPUs (Intel Xeon).", "Together these used 6.3 vCPU-minutes."]}}